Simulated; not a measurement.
{"formula": "C19H13N3", "space_group": "P-1", "property": "orbital make-up of the electronic states", "method": {"name": "r²SCAN+rVV10, with Löwdin's projections of the states", "program": "our DFT code", "known_error": "In our tests on 61 crystals, our DFT code and VASP agreed within 0.05 eV on a centre and 1 point on a share nine times in ten, but another choice of orbitals often changes a share by 10 to 60% of itself, and typically moves a centre by 0.1 eV, or by 0.3 for an early metal's d and 0.7 for a metal's p."}, "notes": ["Our DFT code projects the states on free atoms' orbitals, made orthogonal by Löwdin's method, and our own script averages over energy, so counts and shares are approximate.", "A shell's centre is the mean energy of the middle 80% of its filled states, over all its element's atoms, and its marks are the means around their 10% and 90% points. Its count includes its share of the bonds, so a formally empty shell has one too.", "Energies are from the valence-band top, and states are counted down to −12 eV. A shell may have gaps between its marks, so its centre is a mean and needn't be a level. Weight in a distant band can pull a mark far out, and the centre too.", "The shares of the highest filled and the lowest empty state are means over any states that are degenerate with them. Those within 0.3 eV can differ, since a flatter band nearby can outweigh that state.", "The rest of the states lies in shells that aren't named, such as most elements' outer s, or in no orbital, as between the atoms.", "The remaining notes are on the crystal's structure and ground state.", "In a crystal of molecules, the gap in r²SCAN+rVV10 was typically 35 to 45% narrower than by G₀W₀ in our tests."], "caution": "Some of these results are doubtful; see the notes after them.", "values": {"filled_shells": {"C 2p": {"electrons_per_atom": 2.9, "centre_eV": -4.72, "lower_mark_eV": -9.7, "upper_mark_eV": -0.9}, "H 1s": {"electrons_per_atom": 0.7, "centre_eV": -5.8, "lower_mark_eV": -9.7, "upper_mark_eV": -3.0}, "N 2p": {"electrons_per_atom": 3.1, "centre_eV": -4.71, "lower_mark_eV": -10.4, "upper_mark_eV": -1.5}}, "shares_within_0.3_eV_of_the_valence_band_top_percent": {"C 2p": 93, "N 2p": 6, "the rest": 1}, "shares_within_0.3_eV_of_the_conduction_band_bottom_percent": {"C 2p": 92, "N 2p": 5, "the rest": 3}, "shares_of_the_highest_filled_state_percent": {"C 2p": 94, "N 2p": 5, "the rest": 1}, "shares_of_the_lowest_empty_state_percent": {"C 2p": 92, "N 2p": 4, "the rest": 3}}, "structure": {"cell": {"a": 6.301, "b": 7.823, "c": 14.771, "alpha": 103.61, "beta": 94.74, "gamma": 91.4}, "sites": [["C", "2i", -0.0044, 0.4114, 0.3347], ["C", "2i", 0.0828, 0.1149, 0.7625], ["C", "2i", 0.1, 0.7909, 0.5406], ["C", "2i", 0.1104, 0.2737, 0.4598], ["C", "2i", 0.1157, 0.8138, 0.2286], ["C", "2i", 0.1568, 0.3753, 0.3962], ["C", "2i", 0.2125, 0.652, 0.6648], ["C", "2i", 0.2451, 0.8127, 0.9097], ["C", "2i", 0.2594, 0.7535, 0.6027], ["C", "2i", 0.275, 0.6391, 0.9138], ["C", "2i", 0.2719, 0.2423, 0.525], ["C", "2i", 0.2803, 0.8073, 0.2972], ["C", "2i", 0.3847, 0.1012, 0.8833], ["C", "2i", 0.3722, 0.3413, 0.1359], ["C", "2i", 0.406, 0.9097, 0.8823], ["C", "2i", 0.4028, 0.1682, 0.1409], ["C", "2i", 0.4143, 0.2209, 0.5819], ["C", "2i", 0.4274, 0.7961, 0.3543], ["C", "2i", 0.4666, 0.5622, 0.8912], ["H", "2i", 0.0315, 0.4919, 0.287], ["H", "2i", 0.0972, 0.873, 0.9295], ["H", "2i", 0.1365, 0.8681, 0.4914], ["H", "2i", 0.1603, 0.0482, 0.7026], ["H", "2i", 0.151, 0.5661, 0.9375], ["H", "2i", 0.2221, 0.4009, 0.1519], ["H", "2i", 0.3181, 0.4279, 0.3974], ["H", "2i", 0.2774, 0.0926, 0.1621], ["H", "2i", 0.3375, 0.6216, 0.7127], ["H", "2i", 0.4209, 0.8045, 0.6023], ["H", "2i", 0.4161, 0.1827, 0.9544], ["H", "2i", 0.4952, 0.4293, 0.8969], ["H", "2i", 0.4988, 0.143, 0.8406], ["N", "2i", 0.0418, 0.2294, 0.912], ["N", "2i", 0.1325, 0.7445, 0.1348], ["N", "2i", 0.1734, 0.1447, 0.8506]], "relaxed_in": "r²SCAN+rVV10", "starting_structure": "a measured one from the Crystallography Open Database"}, "ground_state": {"method": "r²SCAN+rVV10", "program": "our DFT code", "energy_above_hull_meV_per_atom": 326, "magnetic_order": "none"}, "notes_on_the_results": {"notes": ["What a shell has below the lowest energy that is counted, as in the 2s bands of N, O and F, is left out, so its count can be short. That limit may run through a band here, so the marks and centres of N 2p may depend on it.", "The remaining notes are on the crystal's structure and ground state.", "Its volume ends 6% smaller than in the measured structure from which it began. The calculation leaves out thermal and zero-point expansion."]}, "run_times": {"this_property": ["Our DFT code, r²SCAN+rVV10 single point with density of states (70 atoms, 48 k-points, 288-point k-mesh for the density of states): 3.0 min on 16 vCPUs (AMD EPYC)."]}}